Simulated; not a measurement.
{"formula": "LaIr4Zn", "space_group": "P-6m2", "property": "relaxed structure and formation energy", "method": {"name": "r²SCAN", "program": "dft", "known_error": "On alloys and other crystals with few anions or none in our tests, it missed measured formation enthalpies by 0.05 eV per atom and volumes by 1.5% on average. Its competing phases and elements may have used any of our builds. Put on one zero, their energies agreed within 0.13 meV per atom in nine of ten, but about one magnetic run in fifty ended in another state."}, "notes": ["A learned potential took the relaxation's first steps, and DFT finished it. No distortion of lower symmetry was looked for, except any that an order of spins or orbitals brings, so the crystal may be unstable against one.", "The values with spin–orbit coupling rest on a further run, with no atom moved. All the others leave it out.", "The hull is built from a list of measured and predicted phases of these elements, in the same method. Most of those were relaxed by a learned potential and then loosely by DFT, which in a few left the potential's cell as it was.", "In our tests the cohesive energies of 22 transition metals missed by 0.4 eV per atom on average, and a compound carries its elements' errors in proportion.", "The states at the Fermi level are averaged over about 0.1 eV.", "A label such as Ir1 counts that element's sites, in the structure's order.", "The formation energy is relative to double hcp La, fcc Ir and hcp Zn.", "Our list of phases has no other structure of this formula, so none was compared."], "values": {"formation_energy_eV_per_atom": -0.501, "energy_above_hull_meV_per_atom": 0, "cohesive_energy_eV_per_atom": 6.15, "band_gap_eV": 0.0, "states_at_fermi_level_per_eV_per_atom": 0.72, "unenhanced_sommerfeld_coefficient_mJ_per_K2_per_mol_of_atoms": 1.7, "density_g_per_cm3": 15.33, "volume_Å3_per_atom": 17.56, "magnetic_order": "none", "formation_energy_with_spin_orbit_eV_per_atom": -0.507, "band_gap_with_spin_orbit_eV": 0.0, "states_at_fermi_level_with_spin_orbit_per_eV_per_atom": 0.77, "dimensions_of_bonding": 3, "is_polar": false, "nearest_neighbours_Å": {"Ir–Zn": 2.61, "Ir–Ir": 2.62, "La–Zn": 3.1}, "neighbours": {"La": "3 Zn at 3.10 Å and 15 Ir (3 at 3.10 and 12 at 3.41 Å)", "Ir1": "6 Ir at 2.62 Å, 3 La at 3.10 Å and 3 Zn at 3.10 Å", "Ir2": "2 Zn at 2.61 Å, 6 Ir (2 at 2.62, 2 at 2.67 and 2 at 2.70 Å) and 4 La at 3.41 Å [icosahedron]", "Zn": "9 Ir (6 at 2.61 and 3 at 3.10 Å) and 3 La at 3.10 Å"}, "lowest_mixture_of_other_formulas": [{"formula": "La3Ir7Zn2", "space_group": "R-3m", "share_of_atoms": 0.667, "formation_energy_eV_per_atom": -0.682, "structure_is_from": "Alexandria"}, {"formula": "Ir3Zn", "space_group": "Imm2", "share_of_atoms": 0.222, "formation_energy_eV_per_atom": -0.122, "structure_is_from": "OQMD"}, {"formula": "Ir", "share_of_atoms": 0.111}], "energy_above_that_mixture_meV_per_atom": -20}, "structure": {"cell": {"a": 5.371, "c": 4.218}, "sites": [["La", "1a", 0, 0, 0], ["Ir", "1c", "1/3", "2/3", 0], ["Ir", "3k", 0.501, 0.499, 0.5], ["Zn", "1e", "2/3", "1/3", 0]], "relaxed_in": "r²SCAN", "before_relaxation": {"source": "a guess, made by putting other elements into another crystal's structure, and relaxing or resizing it with learned potentials", "space_group": "P-6m2", "cell": {"a": 5.357, "c": 4.226}, "sites": [["La", "1a", 0, 0, 0], ["Ir", "1c", "1/3", "2/3", 0], ["Ir", "3k", 0.5005, 0.4995, 0.5], ["Zn", "1e", "2/3", "1/3", 0]]}}, "notes_on_the_results": {"notes": ["The relaxed crystal is itself among the listed phases, one built by analogy with a form of LaNi₄Zn.", "No lower state came from starting with parallel spins."]}, "run_times": {"relaxation_and_ground_state": ["The learned potential PET-MAD, first guess at the structure, which DFT may not use (6 atoms): 11 s on 4 vCPUs (AMD EPYC).", "r²SCAN single point, 5 runs (6 atoms): from 8 s (441 k-points, light settings) to 13 s (972 k-points) on 4 vCPUs (AMD EPYC), summing to 54 s.", "r²SCAN relaxation (6 atoms, 441 k-points, 5 steps): 15 s on 4 vCPUs (AMD EPYC).", "r²SCAN single point with band energies (6 atoms, 640 k-points, bands at 171 k-points): 20 s on 4 vCPUs (AMD EPYC).", "r²SCAN single point with density of states (6 atoms, 252 k-points, 2,016-point k-mesh for the density of states): 15 s on 4 vCPUs (AMD EPYC).", "r²SCAN+SOC single point with density of states (6 atoms, 252 k-points, 2,016-point k-mesh for the density of states): 17 s on 16 vCPUs (AMD EPYC).", "Together these used 12 vCPU-minutes."]}}